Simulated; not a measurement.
{"formula": "Ag3Ga11", "space_group": "Cm", "property": "electric field gradients and quadrupole couplings", "method": {"name": "r²SCAN", "program": "dft", "known_error": "In our tests on 74 crystals, 83 quadrupole couplings of various elements lay typically 10% from the measured ones, and within 25% four times in five, though small ones can be far off."}, "notes": ["The gradients are for atoms at rest. Vzz is the tensor's principal value of largest size. A coupling is the size of eQVzz/h, for the isotope's tabulated quadrupole moment Q (Stone, IAEA, INDC(NDS)-0833, 2021). A site's number counts its element's sites in the structure's order."], "caution": "Some of these results are doubtful; see the notes after them.", "structure": {"cell": {"a": 10.527, "b": 8.458, "c": 6.451, "beta": 112.12}, "sites": [["Ag", "2a", 0, 0, 0], ["Ag", "2a", 0.3009, 0, 0.1004], ["Ag", "2a", 0.6008, 0, 0.2147], ["Ga", "2a", 0.1595, 0, 0.4426], ["Ga", "2a", 0.4259, 0, 0.7737], ["Ga", "2a", 0.7748, 0, 0.6471], ["Ga", "4b", 0.2752, 0.256, 0.3989], ["Ga", "4b", 0.2078, 0.3365, 0.9497], ["Ga", "4b", 0.4685, 0.2587, 0.2311], ["Ga", "4b", 0.5298, 0.3361, 0.6655]], "relaxed_in": "r²SCAN", "starting_structure": "a calculated one from the Open Quantum Materials Database"}, "values": {"sites": {"Ag1": {"Vzz_1e21_V_per_m2": -6.81, "asymmetry": 0.55}, "Ag2": {"Vzz_1e21_V_per_m2": 4.96, "asymmetry": 0.46}, "Ag3": {"Vzz_1e21_V_per_m2": 2.46, "asymmetry": 0.92}, "Ga1": {"Vzz_1e21_V_per_m2": 3.98, "asymmetry": 0.81, "Vzz_axis": "towards a neighbouring Ga", "isotope": "69Ga", "quadrupole_coupling_size_MHz": 16.5, "highest_NQR_line_MHz": 9.08}, "Ga2": {"Vzz_1e21_V_per_m2": -6.2, "asymmetry": 0.53, "Vzz_axis": "at 17° to its shortest bond (to Ag)", "isotope": "69Ga", "quadrupole_coupling_size_MHz": 25.6, "highest_NQR_line_MHz": 13.4}, "Ga3": {"Vzz_1e21_V_per_m2": 4.72, "asymmetry": 0.91, "Vzz_axis": "at 49° to its shortest bond (to Ag)", "isotope": "69Ga", "quadrupole_coupling_size_MHz": 19.5, "highest_NQR_line_MHz": 11.0}, "Ga4": {"Vzz_1e21_V_per_m2": -3.36, "asymmetry": 0.6, "Vzz_axis": "at 25° to its shortest bond (to Ga)", "isotope": "69Ga", "quadrupole_coupling_size_MHz": 13.9, "highest_NQR_line_MHz": 7.35}, "Ga5": {"Vzz_1e21_V_per_m2": -5.03, "asymmetry": 0.48, "Vzz_axis": "at 20° to its shortest bond (to Ga)", "isotope": "69Ga", "quadrupole_coupling_size_MHz": 20.8, "highest_NQR_line_MHz": 10.8}, "Ga6": {"Vzz_1e21_V_per_m2": 2.91, "asymmetry": 0.92, "Vzz_axis": "at 79° to its shortest bond (to Ag)", "isotope": "69Ga", "quadrupole_coupling_size_MHz": 12.0, "highest_NQR_line_MHz": 6.81}, "Ga7": {"Vzz_1e21_V_per_m2": -4.52, "asymmetry": 0.92, "Vzz_axis": "at 26° to its shortest bond (to Ga)", "isotope": "69Ga", "quadrupole_coupling_size_MHz": 18.7, "highest_NQR_line_MHz": 10.6}}}, "ground_state": {"method": "r²SCAN", "program": "dft", "energy_above_hull_meV_per_atom": 95, "magnetic_order": "none"}, "notes_on_the_results": {"notes": ["By Löwdin's projections, Ga2's p orbital along the axis of Vzz holds 0.60 electrons, and the two across it 0.45 each on average; Ga3's p orbital along the axis of Vzz holds 0.61 electrons, and the two across it 0.72 each on average; Ga5's p orbital along the axis of Vzz holds 0.74 electrons, and the two across it 0.66 each on average. These counts move charge from anions to cations, so they compare only between sites with like neighbours, and to about 0.03 electron. In our tests an imbalance of under 0.2 electron followed the gradient poorly.", "At Ag1, Ag2 and Ag3, a coarser mesh of k-points may change the gradient by up to a quarter, or by 0.04 × 10²¹ V/m² where it is small.", "Where the asymmetry is near 1, Vzz's sign and axis say little.", "The remaining notes are on the crystal's structure and ground state.", "The crystal's relaxation moved far from the starting structure."]}, "run_times": {"this_property": ["r²SCAN single point with electric field gradients, 2 runs (14 atoms): 73 s (336 k-points) and 88 s (704 k-points) on 16 vCPUs (Intel Xeon).", "r²SCAN single point (14 atoms, 336 k-points): 49 s on 16 vCPUs (Intel Xeon).", "Together these used 56 vCPU-minutes."]}}